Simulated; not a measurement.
{"series": "Selective deposition: each precursor, with no inhibitor, on two surfaces. The first is bare Ru(0001), and the second is α-cristobalite SiO₂(101) with 4.9 NH₂ per nm²", "what_changes": "the precursor", "about": "These values are gathered from the members' own records, and the series may have further members that aren't given here. A pair of members is compared in the methods that have both. The methods disagree on it if two put it in opposite orders, each by more than any stated margin, and it's otherwise too close to tell if one is within that margin. Signs are counted likewise. A percentage is null where the mean size is within the margin. Agreement between methods doesn't show that they're right.", "quantities": [{"quantity": "the precursor's binding energy on the first clean surface less that on the second, in eV, which is negative where the first binds it more strongly", "methods_and_checks": ["Plane-wave PAW DFT, on periodic slabs. Learned potentials quenched any glass and proposed the poses and paths, and r²SCAN+rVV10 refined the lowest, so it gives the structures, bond lengths and charges. The other functionals' energies are single points on those structures, with hybrids only where the slab has a gap. A lower pose or path may exist, and only a few sorts of first reaction were searched. This method's transition states missed our check against measurements: r²SCAN+rVV10 put 18 of 19, mostly of small molecules on silicon and metals, lower against the gas than experiments do, and was off by 0.38 eV on average (76% of their mean size, or 3.7 decades in a rate at 250 °C), and rev-vdW-DF2 by 0.30 eV (59%). A second check judged r²SCAN+rVV10's mean errors by pass marks that we fixed beforehand. Its measurements are mostly of small molecules, and its desorptions mostly of weakly bound ones, near 200 K. The 55 free-energy barriers to desorption from metals were 22% off, mostly too high, which passes, but is no better than guessing one value for all (rev-vdW-DF2 was 30% off, mostly too low, and misses). Without Au and Ag r²SCAN+rVV10's error is 32%, which would miss. The 31 on bare oxides and graphite were 18% off, which passes (rev-vdW-DF2 was 29% off, and misses). The 20 prefactors of desorption were 1.5 decades off, mostly too high, which only just passes, but is no better than guessing one value for all. The 16 free-energy barriers to a first reaction on metals were 26% off, mostly too low, which misses (rev-vdW-DF2 was 26% off, mostly too low, and misses). The 14 free-energy barriers to a layer's decomposition on metals were 51% off, mostly too high, which misses, and is no better than guessing one value for all (rev-vdW-DF2 was 50% off, and misses). The worst was four times too high, in a perfect layer that left its fragments no free site, and 3 more layers gave no value. The 10 chances that a precursor reacts at a collision were 4.2 decades off, too high in 8, which misses, and is no better than guessing one value for all (rev-vdW-DF2 was 4.0 decades off, too high in 8, and misses). About half of those references are our estimates from the dose that saturates a face, whereas the calculation is for its best site. The 12 chances that H₂ or CH₄ reacts at a collision with a metal were 1.6 decades off, too high in 12, which passes (rev-vdW-DF2 was 1.0 decades off, too high in 10, and passes). The 43 full layers' densities were 27% off, which misses. On metals the outcome was right for 42 of 43 molecules that react on heating, and 18 of 27 that leave whole, which misses. Another 5 of its slowest cases hadn't ended. No rate was checked for a precursor of Mo, Ru or Hf, on a native oxide, or for any precursor on a layer. These are calculated steps on ideal slabs, and no forecast of whether or where a film grows, even where the methods agree. A rule that we built on such steps called 22 of 50 published cases of selective deposition rightly (44%), where always saying “no selectivity” gets 25."], "members": [{"member": "Ru(PhEt)(Et-chd) [(1-ethyl-1,4-cyclohexadiene)(ethylbenzene)ruthenium]", "note": "Its binding on Ru(0001) has these doubts. The bound molecule comes within 2.3 Å of its periodic image, so its energy includes that contact. The bound molecule has a bond far longer than in the gas (Ru–C, by 91%), so it's only loosely called whole. Its binding, and the barriers that count from it, are those of a molecule that has already opened or partly come apart. Its binding on aminated cristobalite has these doubts. The bound molecule comes within 2.3 Å of its periodic image, so its energy includes that contact. ", "r²SCAN+rVV10": -2.4, "rev-vdW-DF2": -1.96, "optB88-vdW": -1.59}, {"member": "Ru(tmm)(CO)₃ [tricarbonyl(trimethylenemethane)ruthenium]", "note": "Its binding on Ru(0001) has these doubts. The bound molecule has a bond far longer than in the gas (Ru–C, by 61%), so it's only loosely called whole. Its binding, and the barriers that count from it, are those of a molecule that has already opened or partly come apart.", "r²SCAN+rVV10": -3.6, "rev-vdW-DF2": -3.07, "optB88-vdW": -2.51}, {"member": "RuO₄ [ruthenium tetroxide]", "note": "Its binding on Ru(0001) has these doubts. The search for poses also met a reacted state (RuO₄ → RuO₂* + O* + O*) at about -6.7 eV in r²SCAN+rVV10, below the bound molecule and every product on the surface that is given. No path to it is given, so the molecule may be held more firmly than these values and rates suggest. One of its paths starts from a minimum at about -5.3 eV in r²SCAN+rVV10, which lies below the bound molecule but wasn't counted as whole. A molecule that settles there is held more firmly, and may face higher barriers, than is given.", "r²SCAN+rVV10": -4.26, "rev-vdW-DF2": -3.75, "optB88-vdW": -3.65}]}]}